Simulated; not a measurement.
{"material": "amorphous SiO₂/largely crystalline HfO₂ with an oxide layer of 75% Be and 25% In", "family": "dipole layers between amorphous silica and largely crystalline hafnia", "design": {"dopant": "In", "codopant": "Be", "share": 75}, "added_cations_1e14_per_cm2": {"Be": 5.44, "In": 1.81}, "method": "Learned potentials made this structure. NEP89 quenched the two films, and PET-MAD relaxed them, and then, with every mass set to 25 u, melted the middle of the stack at 5000 K, held it at 3200 K for 4.5 ps, cooled it to 1400 K in 9 ps and then to 100 K, and relaxed it. r²SCAN at 500 eV (PAW, Γ point, dipole correction) then relaxed it for up to 12 steps, towards 0.12 eV/Å. Atoms tagged 0 stayed where the potentials put them, and those tagged 2 moved as one body. The undoped stacks' and crystalline oxides' values were calculated beforehand in the DFT code, with the same PAW files. A threshold shift is the vacuum step of a blank, which is the same stack with a layer of HfO₂, less this stack's.", "check_against_measurements": "This method missed its check: for six elements, differences between mean shifts were 0.32 V off, where 0.25 was allowed and predicting no change gives 0.44. That supports a large change's direction, and not its size. The other quantities are unchecked. No measured shift was compared for Be. No measured shift was compared for In.", "limits": "There is no silicon channel, gate metal or fixed charge, and the layer was put at the interface by hand. The potentials have no explicit long-range electrostatics. PET-MAD's energies favour large dipoles more than r²SCAN's do, so it probably exaggerates differences between layers. The slab's free faces can set its gap. The melt's height is fixed by an assumed volume for each oxide, which the added thickness mostly repeats.", "note": "This is one small glass. Its step scatters from glass to glass by 0.6 to 1.2 V, depending on the layer, so only the mean of many is a prediction. A state's shares are as the DFT code divides it among the atoms, and another division would give other shares.", "zero_of_the_shifts": "The blank only adds HfO₂ to HfO₂, which should shift nothing, yet its vacuum step lies 0.26 ± 0.05 V from that of the stack with no layer, for an unknown cause. So the zero of these shifts is unsure by about that much, and those from the blank were mostly more negative than the measured ones.", "threshold_shift_of_all_cells_V": {"mean": 0.143, "standard_error": 0.076, "cells": 128, "mean_from_the_stack_with_no_layer": 0.407}, "r2SCAN": {"vacuum_step_hafnia_less_silica_eV": -1.531, "slab_gap_eV": 3.646, "highest_filled_state_shares": {"Si": 0.0, "O": 0.96, "Hf": 0.02, "Be": 0.01, "In": 0.0}, "lowest_empty_state_shares": {"Si": 0.01, "O": 0.55, "Hf": 0.21, "Be": 0.02, "In": 0.21}, "threshold_shift_V": 0.679, "largest_force_left_eV_per_angstrom": 0.087, "dopants": {"Be": {"effective_coordination_number": 3.52, "oxygen_bond_angstrom": 1.633, "share_of_its_oxygens_on_Si": 0.18, "share_of_its_oxygens_on_Hf": 0.88}, "In": {"effective_coordination_number": 4.9, "oxygen_bond_angstrom": 2.147, "share_of_its_oxygens_on_Si": 0.11, "share_of_its_oxygens_on_Hf": 1.0}}, "Si_O_Si_bridges": 45, "oxygens_on_one_Si": 6, "O_O_bonds": 0}, "structure_from_the_learned_potentials": {"cell_angstrom": [10.5, 10.5, 28.0], "elements": "Si O Si O O O O O O Si O O O O Si Si O Si O Si O O O O Si O Si Si O O Si O O Si Si Si O O O Si O Si O O O Si Si Si Si O O O O O O O O O O O Si Si O O Si O O Si O O O O O O O Hf Hf O O Hf O O O Hf O O Hf O Hf O O Hf O Hf O O Hf Hf O O Hf O O Hf O O O O Hf Hf Hf O O O O O Hf O Hf O O O O O O O O Hf Hf O O O Hf Hf Hf O O O O O O Hf Hf O O Be In O O O Be O Be Be O O O Be In Be O", "tags": "00010100001101010001111001111001111101100101001000011001000111011110001111212111112121212121211111221211212122221112212222211211122122121222122211111111111111111", "positions_angstrom": [[9.522, 5.212, 6.428], [1.116, 10.161, 7.639], [8.882, 2.516, 6.422], [0.903, 10.264, 11.952], [2.77, 6.05, 5.596], [7.177, 2.986, 14.073], [8.828, 3.955, 5.644], [6.67, 3.954, 8.994], [2.35, 8.626, 5.714], [1.227, 9.735, 6.049], [0.077, 7.783, 12.647], [2.558, 3.946, 12.722], [7.623, 1.512, 6.154], [4.575, 8.2, 10.149], [9.323, 7.994, 6.368], [3.449, 4.421, 9.154], [2.025, 3.406, 5.333], [4.542, 7.228, 8.879], [2.175, 1.933, 7.384], [2.397, 0.125, 11.361], [8.87, 1.409, 10.468], [0.523, 1.824, 9.229], [2.87, 1.557, 11.881], [5.944, 7.46, 8.06], [6.15, 8.318, 6.68], [3.493, 9.605, 11.971], [0.156, 6.84, 11.348], [10.118, 8.015, 9.425], [2.501, 0.219, 9.74], [8.635, 5.38, 7.796], [1.447, 2.0, 5.927], [7.241, 10.004, 10.614], [6.16, 2.333, 11.131], [7.219, 9.88, 12.219], [3.091, 2.484, 13.165], [1.469, 4.144, 11.549], [1.71, 0.561, 5.206], [4.269, 3.082, 9.461], [6.069, 8.674, 12.373], [3.375, 7.465, 6.164], [9.518, 6.581, 5.586], [10.012, 2.537, 10.272], [7.717, 8.217, 6.26], [4.35, 5.736, 9.469], [3.365, 7.484, 7.79], [2.111, 4.739, 6.31], [10.369, 9.364, 12.841], [8.258, 4.146, 8.771], [6.875, 0.624, 7.321], [3.033, 4.495, 7.605], [9.944, 7.774, 7.874], [6.532, 0.565, 13.11], [0.447, 2.88, 11.555], [5.924, 9.937, 6.773], [8.842, 2.826, 8.019], [9.764, 9.529, 9.84], [4.935, 7.755, 5.709], [0.576, 4.932, 6.808], [10.242, 9.147, 5.68], [1.05, 7.593, 10.152], [8.495, 0.02, 9.731], [5.828, 2.642, 9.59], [5.98, 1.523, 8.313], [9.285, 6.986, 10.433], [4.528, 8.39, 11.729], [9.244, 3.983, 10.064], [8.773, 9.689, 12.708], [1.67, 0.915, 8.536], [10.326, 1.927, 6.05], [8.086, 10.448, 8.166], [2.13, 4.387, 10.096], [4.157, 7.222, 12.761], [0.131, 9.699, 16.911], [5.014, 0.6, 19.153], [1.421, 4.682, 22.789], [3.898, 2.055, 15.89], [8.426, 6.127, 21.259], [8.59, 5.516, 19.174], [9.74, 1.742, 15.518], [0.027, 9.013, 18.82], [5.037, 6.24, 19.11], [1.354, 4.249, 19.341], [6.669, 2.291, 20.783], [9.928, 4.021, 18.849], [1.414, 2.239, 22.727], [8.052, 0.755, 19.251], [3.17, 3.534, 22.366], [10.34, 4.109, 16.956], [6.671, 3.541, 22.37], [1.282, 5.993, 15.524], [4.924, 9.933, 22.786], [3.295, 4.071, 18.86], [10.168, 7.534, 20.768], [3.998, 7.362, 17.782], [8.194, 3.083, 17.957], [5.816, 2.6, 16.494], [8.432, 3.221, 15.729], [3.048, 0.271, 18.466], [6.674, 10.261, 20.973], [8.427, 9.939, 22.784], [6.54, 1.986, 18.341], [3.174, 5.005, 20.974], [8.97, 7.166, 15.656], [0.779, 0.595, 15.561], [10.17, 10.26, 20.962], [5.349, 3.626, 18.902], [3.169, 2.284, 20.778], [0.385, 9.497, 14.392], [4.924, 0.876, 21.264], [10.174, 8.788, 22.352], [1.422, 0.873, 21.251], [10.162, 2.288, 20.772], [2.532, 0.479, 16.544], [6.694, 6.066, 14.223], [6.352, 9.094, 14.968], [8.422, 2.246, 22.735], [4.924, 6.124, 21.262], [7.196, 5.021, 16.367], [3.175, 8.786, 22.356], [6.684, 7.539, 20.777], [3.177, 7.533, 20.773], [3.176, 10.257, 20.965], [4.918, 4.685, 22.794], [3.015, 5.538, 17.569], [1.245, 0.402, 19.201], [1.423, 7.491, 22.722], [3.226, 2.386, 17.821], [0.217, 7.715, 15.98], [5.395, 7.48, 14.332], [8.433, 7.495, 22.734], [6.673, 5.012, 20.98], [5.575, 8.616, 17.556], [8.422, 0.88, 21.257], [1.423, 6.119, 21.255], [6.95, 9.538, 18.869], [4.917, 2.242, 22.74], [8.629, 8.642, 18.758], [4.929, 7.492, 22.732], [8.423, 4.69, 22.791], [10.172, 5.006, 20.97], [6.826, 0.204, 17.23], [6.679, 8.789, 22.362], [10.169, 3.535, 22.362], [1.425, 9.933, 22.777], [3.696, 4.185, 15.468], [5.868, 9.785, 16.386], [5.704, 4.247, 14.886], [9.27, 4.773, 14.831], [0.459, 7.35, 17.917], [2.256, 1.864, 14.449], [0.088, 4.958, 15.687], [0.614, 5.448, 11.91], [6.252, 2.183, 12.773], [8.102, 5.922, 15.234], [2.789, 8.821, 18.265], [4.657, 2.498, 13.634], [4.061, 6.95, 15.756], [2.872, 5.518, 15.936], [6.729, 5.128, 18.392], [5.9, 10.494, 14.418], [4.871, 0.33, 15.482]]}, "structure_after_r2SCAN": {"cell_angstrom": [10.5, 10.5, 28.0], "elements": "Si O Si O O O O O O Si O O O O Si Si O Si O Si O O O O Si O Si Si O O Si O O Si Si Si O O O Si O Si O O O Si Si Si Si O O O O O O O O O O O Si Si O O Si O O Si O O O O O O O Hf Hf O O Hf O O O Hf O O Hf O Hf O O Hf O Hf O O Hf Hf O O Hf O O Hf O O O O Hf Hf Hf O O O O O Hf O Hf O O O O O O O O Hf Hf O O O Hf Hf Hf O O O O O O Hf Hf O O Be In O O O Be O Be Be O O O Be In Be O", "tags": "00010100001101010001111001111001111101100101001000011001000111011110001111212111112121212121211111221211212122221112212222211211122122121222122211111111111111111", "positions_angstrom": [[9.522, 5.212, 6.428], [1.116, 10.161, 7.639], [8.882, 2.516, 6.422], [0.924, 10.318, 11.885], [2.77, 6.05, 5.596], [7.27, 3.097, 13.979], [8.828, 3.955, 5.644], [6.67, 3.954, 8.994], [2.35, 8.626, 5.714], [1.227, 9.735, 6.049], [0.084, 7.839, 12.621], [2.623, 4.0, 12.631], [7.623, 1.512, 6.154], [4.59, 8.229, 10.128], [9.323, 7.994, 6.368], [3.437, 4.433, 9.152], [2.025, 3.406, 5.333], [4.542, 7.228, 8.879], [2.175, 1.933, 7.384], [2.432, 0.154, 11.326], [8.893, 1.414, 10.47], [0.542, 1.832, 9.243], [2.932, 1.59, 11.814], [5.944, 7.46, 8.06], [6.15, 8.318, 6.68], [3.497, 9.619, 11.964], [0.142, 6.857, 11.349], [10.109, 8.014, 9.424], [2.539, 0.22, 9.708], [8.635, 5.38, 7.796], [1.447, 2.0, 5.927], [7.25, 10.032, 10.596], [6.186, 2.36, 11.102], [7.248, 9.953, 12.201], [3.181, 2.551, 13.069], [1.468, 4.18, 11.525], [1.71, 0.561, 5.206], [4.262, 3.095, 9.459], [6.082, 8.758, 12.358], [3.375, 7.465, 6.164], [9.518, 6.581, 5.586], [10.029, 2.55, 10.28], [7.717, 8.217, 6.26], [4.341, 5.745, 9.482], [3.365, 7.484, 7.79], [2.111, 4.739, 6.31], [10.404, 9.424, 12.795], [8.258, 4.146, 8.771], [6.875, 0.624, 7.321], [3.033, 4.495, 7.605], [9.944, 7.774, 7.874], [6.584, 0.653, 13.077], [0.456, 2.906, 11.566], [5.924, 9.937, 6.773], [8.842, 2.826, 8.019], [9.768, 9.532, 9.835], [4.935, 7.755, 5.709], [0.576, 4.932, 6.808], [10.242, 9.147, 5.68], [1.037, 7.581, 10.138], [8.513, 0.032, 9.722], [5.822, 2.65, 9.572], [5.98, 1.523, 8.313], [9.265, 7.004, 10.441], [4.546, 8.422, 11.706], [9.258, 3.989, 10.052], [8.804, 9.753, 12.686], [1.67, 0.915, 8.536], [10.326, 1.927, 6.05], [8.086, 10.448, 8.166], [2.09, 4.411, 10.054], [4.228, 7.234, 12.723], [0.193, 9.86, 16.825], [5.135, 0.754, 19.063], [1.536, 4.836, 22.696], [3.977, 2.192, 15.813], [8.541, 6.281, 21.166], [8.691, 5.657, 19.08], [9.883, 1.913, 15.396], [0.122, 9.187, 18.724], [5.13, 6.377, 19.024], [1.47, 4.403, 19.247], [6.784, 2.446, 20.69], [10.044, 4.184, 18.732], [1.529, 2.393, 22.633], [8.162, 0.896, 19.161], [3.285, 3.689, 22.272], [10.468, 4.28, 16.85], [6.786, 3.696, 22.276], [1.389, 6.157, 15.437], [5.039, 10.087, 22.692], [3.419, 4.221, 18.786], [10.283, 7.688, 20.675], [4.087, 7.504, 17.695], [8.335, 3.196, 17.84], [5.907, 2.742, 16.398], [8.559, 3.367, 15.609], [3.161, 0.423, 18.382], [6.789, 10.416, 20.879], [8.542, 10.093, 22.69], [6.666, 2.124, 18.228], [3.289, 5.16, 20.88], [9.063, 7.309, 15.578], [0.868, 0.715, 15.462], [10.285, 10.415, 20.869], [5.478, 3.774, 18.803], [3.284, 2.438, 20.684], [0.472, 9.588, 14.323], [5.039, 1.03, 21.17], [10.289, 8.942, 22.258], [1.537, 1.027, 21.158], [10.278, 2.442, 20.679], [2.594, 0.644, 16.477], [6.805, 6.19, 14.14], [6.424, 9.208, 14.919], [8.537, 2.4, 22.642], [5.039, 6.278, 21.169], [7.335, 5.147, 16.273], [3.29, 8.941, 22.262], [6.799, 7.694, 20.684], [3.292, 7.687, 20.68], [3.291, 10.412, 20.872], [5.033, 4.839, 22.7], [3.118, 5.672, 17.484], [1.364, 0.557, 19.117], [1.538, 7.645, 22.628], [3.343, 2.54, 17.749], [0.307, 7.864, 15.896], [5.499, 7.588, 14.255], [8.548, 7.65, 22.641], [6.788, 5.166, 20.887], [5.673, 8.743, 17.501], [8.537, 1.034, 21.164], [1.538, 6.273, 21.162], [7.052, 9.68, 18.791], [5.032, 2.396, 22.646], [8.73, 8.787, 18.701], [5.044, 7.646, 22.639], [8.538, 4.844, 22.697], [10.288, 5.16, 20.876], [6.94, 0.326, 17.141], [6.794, 8.943, 22.268], [10.284, 3.69, 22.268], [1.54, 10.087, 22.683], [3.801, 4.328, 15.371], [5.962, 9.898, 16.335], [5.815, 4.372, 14.808], [9.391, 4.921, 14.712], [0.563, 7.521, 17.837], [2.354, 1.958, 14.361], [0.207, 5.116, 15.57], [0.612, 5.473, 11.921], [6.298, 2.271, 12.728], [8.224, 6.055, 15.14], [2.893, 8.98, 18.154], [4.742, 2.592, 13.539], [4.163, 7.088, 15.685], [2.974, 5.661, 15.85], [6.832, 5.286, 18.287], [5.97, 10.608, 14.394], [4.951, 0.453, 15.461]]}, "run_times": ["melt and quench of 2 cells with the learned potential PET-MAD, 64 runs (161 atoms): 4,097 to 6,039 s each on 4 vCPUs (AMD EPYC).", "r²SCAN relaxation, 128 runs (161 atoms): 120 to 942 s each on 16 vCPUs (AMD EPYC, Intel Xeon).", "HSE06 single point, 4 runs (161 atoms): 430 to 622 s each on 16 vCPUs (AMD EPYC)."]}